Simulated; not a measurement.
{"formula": "Ba2SrWO6", "space_group": "C2/m", "property": "Seebeck coefficient against doping and temperature", "of": {"carriers": "electrons"}, "method": {"name": "Boltzmann equation at a constant relaxation time, on HSE06's bands with spin–orbit coupling, as our own script fitted them to its levels and r²SCAN's", "program": "The DFT code and BoltzTraP2 26.3.1", "known_error": "In our only tests with gaps over 1 eV in r²SCAN, on three oxides and TiCoSb, whose gaps reach 2.2 eV, it fell short of all 14 measured coefficients, typically by a third."}, "notes": ["BoltzTraP2 interpolated the bands from 290 k-points that symmetry leaves distinct, and misses further points near the edges by about 1 meV.", "Each mass is that of one parabolic band with as many electrons and the same conductivity or Seebeck coefficient.", "The values without an axis are for grains of all orientations side by side. In so low a symmetry the axes are the conductivity's principal ones, which are found anew at each doping and temperature.", "While one sign of carrier conducts, the coefficient depends on how the relaxation time changes with energy, and not on its length. The second set of values has scattering in proportion to the density of states, which in doped crystals missed measurements by more, nearly always falling short, and sometimes had the wrong sign.", "Doping only moves the Fermi level in the static crystal's bands, which is crude at 10²¹ per cm³. Phonon drag and polarons are left out, and whether the crystal can be so doped or so heated isn't calculated.", "The remaining notes are on the crystal's structure and ground state.", "In a wide-gap oxide of Ti, V, Nb, Ta, Mo or W, the gap in r²SCAN is typically 0 to 15% below the measured edge of absorption, by our tests."], "values": {"net_doping_per_cm3": [1e+18, 1e+19, 1e+20, 1e+21], "seebeck_coefficient_microvolt_per_K": {"300 K": [-520, -327, -168, -63], "600 K": [-654, -457, -269, -113], "900 K": [-717, -519, -324, -146]}, "seebeck_coefficient_with_scattering_by_density_of_states_microvolt_per_K": {"300 K": [-432, -238, -78, -27], "600 K": [-548, -351, -169, -50], "900 K": [-620, -423, -232, -75]}, "seebeck_coefficient_by_axis_microvolt_per_K": {"best conducting": {"300 K": [-512, -319, -158, -61], "600 K": [-643, -446, -259, -109], "900 K": [-710, -512, -317, -142]}, "second": {"300 K": [-514, -321, -161, -61], "600 K": [-646, -449, -262, -110], "900 K": [-712, -514, -319, -143]}, "third": {"300 K": [-559, -367, -207, -68], "600 K": [-688, -490, -296, -120], "900 K": [-738, -540, -343, -155]}}, "conductivity_over_relaxation_time_1e18_per_ohm_m_s": {"300 K": [0.032, 0.32, 3.1, 28], "600 K": [0.03, 0.3, 2.9, 26], "900 K": [0.026, 0.26, 2.6, 22]}, "conductivity_over_relaxation_time_by_axis_1e18_per_ohm_m_s": {"best conducting": {"300 K": [0.044, 0.44, 4.1, 32], "600 K": [0.037, 0.37, 3.6, 29], "900 K": [0.031, 0.31, 3.0, 26]}, "second": {"300 K": [0.038, 0.38, 3.6, 29], "600 K": [0.033, 0.33, 3.2, 27], "900 K": [0.028, 0.28, 2.7, 23]}, "third": {"300 K": [0.015, 0.16, 1.8, 23], "600 K": [0.019, 0.2, 2.0, 21], "900 K": [0.019, 0.19, 1.9, 18]}}, "fermi_level_above_the_conduction_band_bottom_eV": {"300 K": [-0.08, -0.02, 0.06, 0.21], "600 K": [-0.24, -0.12, 0.01, 0.19], "900 K": [-0.43, -0.25, -0.07, 0.16]}, "conductivity_mass_in_electron_masses": {"300 K": [0.87, 0.87, 0.9, 1.0], "600 K": [0.95, 0.95, 0.97, 1.1], "900 K": [1.1, 1.1, 1.1, 1.3]}, "seebeck_mass_in_electron_masses": {"300 K": [1.2, 1.3, 1.6, 2.1], "600 K": [1.7, 1.7, 1.8, 2.1], "900 K": [1.9, 1.9, 1.9, 2.0]}, "highest_power_factor_over_relaxation_time_1e10_W_per_m_K2_s": {"300 K": 12, "600 K": 34, "900 K": 48}, "doping_at_that_power_factor_per_cm3": {"300 K": 4e+20, "600 K": 7e+20, "900 K": 8e+20}, "seebeck_coefficient_at_that_power_factor_microvolt_per_K": {"300 K": -97, "600 K": -136, "900 K": -165}, "with_a_coefficient_of_at_least_100_microvolt_per_K": {"highest_power_factor_over_relaxation_time_1e10_W_per_m_K2_s": {"300 K": 12}, "doping_at_that_power_factor_per_cm3": {"300 K": 4e+20}, "seebeck_coefficient_at_that_power_factor_microvolt_per_K": {"300 K": -101}}, "gap_of_these_bands_eV": 4.3}, "structure": {"cell": {"a": 10.444, "b": 6.036, "c": 6.138, "beta": 125.03}, "sites": [["Ba", "4i", 0.2477, 0, 0.7409], ["Sr", "2a", 0, 0, 0], ["W", "2d", 0, 0.5, 0.5], ["O", "4i", 0.2815, 0, 0.2089], ["O", "8j", 0.0404, 0.2749, 0.3233]], "relaxed_in": "r²SCAN", "starting_structure": "a calculated one from the Materials Project"}, "ground_state": {"method": "r²SCAN", "program": "dft", "energy_above_hull_meV_per_atom": 0, "magnetic_order": "none"}, "notes_on_the_results": {"notes": ["The bands are r²SCAN's, corrected by a fit to HSE06's own levels at 57 k-points. Near the edges the fit misses a point that is left out of it by about 2 meV, on average.", "The bands have a gap of 4.30 eV, against a gap of 3.30 eV in r²SCAN with spin–orbit coupling.", "Within 0.3 eV of their bottom, the conduction bands have minima at the zone-boundary point k = (1, 0, 0) (one valley) and at the zone-boundary point k = (0.5, 0.5, −0.5) (2 valleys, 0.08 eV higher). Here k is in the reciprocal axes of the conventional cell. Valleys with a barrier of under 15 meV between them count as one.", "The highest power factor is sought among the dopings of 10¹⁷ to 10²¹ per cm³ that give the coefficient the carriers' own sign, and leave the Fermi level within 0.5 eV of the gap. At 300 K its coefficient is under 100 μV/K in size, so the carriers' own conduction of heat would leave a poor thermoelectric."]}, "run_times": {"this_property": ["r²SCAN+SOC single point with band energies, 7 runs (10 atoms, 4×4×4 k-mesh): from 9 s (bands at 10 k-points) to 16 s (bands at 104 k-points) on 16 vCPUs (AMD EPYC), summing to 88 s.", "Gaussian-process model of a hybrid's correction to the bands, 3 runs: 1 to 2 s each on 4 vCPUs (AMD EPYC), summing to 5 s.", "HSE06+SOC single point with band energies, 2 runs (10 atoms, 3×3×3 k-mesh, light settings): 44 s (bands at 20 k-points) and 55 s (bands at 27 k-points) on 16 vCPUs (AMD EPYC).", "BoltzTraP2, band interpolation and Boltzmann transport (10 atoms, 12 bands, 290 irreducible k-points): 8 s on 4 vCPUs (AMD EPYC).", "BoltzTraP2, band interpolation and search for valleys (10 atoms, 12 bands, 290 irreducible k-points): 4 s on 4 vCPUs (AMD EPYC).", "Together these used 51 vCPU-minutes."]}}